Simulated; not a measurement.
{"formula": "MnFe2I6Br2", "space_group": "P-3", "property": "effective masses", "method": {"name": "r²SCAN+U+rVV10 without spin–orbit coupling or phonons, as the bare bands' conductivity masses, averaged over each edge's carriers at 300 K", "program": "The DFT code and BoltzTraP2 26.3.1"}, "notes": ["A carrier's mass is the harmonic mean over directions.", "The distance to the next band is the least at one k-point, among the states within 0.1 eV of the edge.", "Spin–orbit coupling on its heavy atoms can change the masses markedly.", "Spin–orbit coupling splits a degenerate valence top, and can make the holes' density-of-states mass lighter.", "The moments are held in their order, which a real crystal may have lost at 300 K. Another order, even of nearly the same energy, can halve or double a heavy mass.", "Values are capped at 50 mₑ. A heavier mass is only rough, and the interpolation's noise can make it far too light.", "These masses can depend strongly on the U, and with the same U two codes differed by a quarter in one of our tests. Real carriers in such a crystal may hop as small polarons, which are left out.", "The remaining notes are on the crystal's structure and ground state.", "In our tests on five chlorides and bromides, the gap in r²SCAN with a U was up to 1.5 eV too narrow.", "With spin–orbit coupling a gap in r²SCAN+U+rVV10 is usually too narrow, so it needn't be nearer the real one than the gap without.", "r²SCAN+U+rVV10 can choose the wrong magnetic order, or give one to a crystal that really has none."], "caution": "Some of these results are doubtful; see the notes after them.", "values": {"electron_mass_mₑ": 13, "electron_masses_by_direction_mₑ": {"in the ab plane": 8.7, "along c": "over 50"}, "electron_density_of_states_mass_mₑ": 13, "effective_density_of_conduction_states_at_300_K_per_cm3": 1.2e+21, "distance_to_the_next_conduction_band_of_its_spin_eV": 0.05, "hole_mass_mₑ": 1.5, "hole_masses_by_direction_mₑ": {"in the ab plane": 1.0, "along c": "over 50"}, "hole_density_of_states_mass_mₑ": 2.5, "effective_density_of_valence_states_at_300_K_per_cm3": 1e+20, "distance_to_the_next_valence_band_of_its_spin_eV": 0.0}, "structure": {"cell": {"a": 7.145, "c": 9.732}, "sites": [["Mn", "1a", 0, 0, 0], ["Fe", "2d", "1/3", "2/3", 0.2596], ["I", "6g", -0.0094, 0.3224, 0.175], ["Br", "2d", "1/3", "2/3", 0.4946]], "relaxed_in": "r²SCAN+U+rVV10 (U = 1.7 eV on Mn and 2.5 eV on Fe)", "starting_structure": "a calculated one from the Alexandria database"}, "ground_state": {"method": "r²SCAN+U+rVV10", "program": "dft", "energy_above_hull_meV_per_atom": 137, "magnetic_order": "antiferromagnetic"}, "notes_on_the_results": {"notes": ["Electrons: 8.66 mₑ in the ab plane and over 1700 along c, with a harmonic mean of 13.0. Their density-of-states mass, with all bands and valleys, is 13.0 mₑ. At the edge's own wavevector, the next band of its spin lies 0.05 eV higher. Among the states within 0.1 eV of the edge, that vertical distance is no smaller.", "Holes: 1.02 mₑ in the ab plane and 100 along c, with a harmonic mean of 1.52. Their density-of-states mass, with all bands and valleys, is 2.53 mₑ. Two bands of one spin meet at the edge, to within 5 meV.", "The magnetic cell is twice as large as the crystal's primitive cell. That folds the bands, so the next band can be the same one, brought from another wavevector.", "The remaining notes are on the crystal's structure and ground state.", "The ground state's band edges weren't searched for again with spin–orbit coupling, so its gap with that may be too wide."], "on_the_method": {"known_error": "We have no test on magnets or on bands as narrow as its electrons', whose masses depend strongly on the functional and the U, and whose real carriers often hop as small polarons."}}, "run_times": {"this_property": ["r²SCAN+U+rVV10 single point with band energies, 7 runs (22 atoms, 54 k-points, spin-polarised): from 24 s (bands at 1 k-point) to 8.2 min (bands at 320 k-points) on 16 vCPUs (Intel Xeon), summing to 26 min.", "BoltzTraP2, band interpolation and Boltzmann transport (22 atoms, 32 bands, 326 irreducible k-points): 14 s on 4 vCPUs (AMD EPYC).", "Together these used 6.9 vCPU-hours."]}}